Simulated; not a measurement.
{"formula": "RbH2I3", "space_group": "P-1", "property": "relaxed structure and formation energy", "method": {"name": "r²SCAN+rVV10", "program": "our DFT code", "known_error": "On layered crystals in our tests, it missed measured formation enthalpies by 0.08 eV per atom and volumes by 1.9% on average. Its competing phases and elements may have used any of our builds. Put on one zero, their energies agreed within 0.13 meV per atom in nine of ten, but about one magnetic run in fifty ended in another state."}, "notes": ["The values with spin–orbit coupling rest on a further run, with no atom moved. All the others leave it out. In our tests on six compounds, our DFT code and VASP differed by 0.01 eV per atom on average in the coupling's effect on the formation energy.", "The hull is built from a list of measured and predicted phases of these elements, in the same method. Most of those were relaxed by a learned potential and then loosely by DFT, which in a few left the potential's cell as it was.", "The formation energy leaves out zero-point energy, which matters with so much hydrogen.", "A label such as H1 counts that element's sites, in the structure's order.", "The crystal's structure is within 0.1 Å of space group C2/m.", "The formation energy is relative to bcc Rb, H₂ molecules and solid I₂.", "The gap of a halide in r²SCAN+rVV10 is typically 25 to 35% too narrow, by our tests.", "With spin–orbit coupling a gap in r²SCAN+rVV10 is usually too narrow, so it needn't be nearer the real one than the gap without."], "caution": "Some of these results are doubtful; see the notes after them.", "structure": {"cell": {"a": 5.132, "b": 8.384, "c": 10.8, "alpha": 101.71, "beta": 90.06, "gamma": 107.71}, "sites": [["Rb", "2i", 0.1199, 0.2348, 0.3042], ["H", "2i", 0.3415, 0.6817, -0.018], ["H", "2i", 0.4065, 0.8121, 0.3075], ["I", "2i", 0.2641, 0.5312, 0.8485], ["I", "2i", 0.3497, 0.7049, 0.4489], ["I", "2i", 0.5373, 0.0807, 0.8352]], "relaxed_in": "r²SCAN+rVV10", "before_relaxation": {"source": "a calculated one from the Alexandria database", "space_group": "P-1", "cell": {"a": 5.32, "b": 9.115, "c": 10.659, "alpha": 101.3, "beta": 91.62, "gamma": 104.59}, "sites": [["Rb", "2i", 0.151, 0.2229, 0.3046], ["H", "2i", 0.3725, 0.7197, 0.0002], ["H", "2i", 0.3948, 0.7926, 0.3175], ["I", "2i", 0.2755, 0.583, 0.8634], ["I", "2i", 0.2888, 0.6728, 0.4397], ["I", "2i", 0.4915, 0.0796, 0.8111]]}}, "values": {"formation_energy_eV_per_atom": -0.549, "energy_above_hull_meV_per_atom": 55, "cohesive_energy_eV_per_atom": 2.19, "band_gap_eV": 4.16, "gap_is_direct": false, "least_direct_gap_eV": 4.27, "density_g_per_cm3": 3.6, "volume_Å3_per_atom": 36.04, "magnetic_order": "none", "formation_energy_with_spin_orbit_eV_per_atom": -0.537, "band_gap_with_spin_orbit_eV": 3.94, "least_direct_gap_with_spin_orbit_eV": 4.07, "dimensions_of_bonding": 2, "is_polar": false, "nearest_neighbours_Å": {"H–I": 1.67, "Rb–I": 3.66}, "neighbours": {"Rb": "7 I at 3.66 to 3.76 Å", "H1": "1 I at 1.67 Å, facing 1 I at 2.43 Å (I–H···I 175°)", "H2": "2 I at 1.90 and 1.92 Å (180° apart)", "I1": "1 H at 1.67 Å and 2 Rb at 3.76 Å (Rb–I–Rb 86°)", "I2": "1 H at 1.90 Å and 3 Rb (2 at 3.66 and 1 at 3.75 Å)", "I3": "1 H at 1.92 Å and 2 Rb at 3.69 Å (Rb–I–Rb 88°)"}, "lowest_mixture_of_other_formulas": [{"formula": "RbI3", "space_group": "Pnma", "share_of_atoms": 0.667, "formation_energy_eV_per_atom": -0.905, "structure_is_from": "the Materials Project"}, {"formula": "H2", "space_group": "I4/mmm", "share_of_atoms": 0.333, "formation_energy_eV_per_atom": -0.004, "structure_is_from": "the Materials Project"}], "energy_above_that_mixture_meV_per_atom": 55}, "notes_on_the_results": {"notes": ["DFT reaches this structure both by itself and after a learned potential has taken the relaxation's first steps. No distortion of lower symmetry was looked for, except any that an order of spins or orbitals brings, so the crystal may be unstable against one.", "The crystal's relaxation moved far from the starting structure.", "The strongest bonds, judged by their lengths, form layers, and the shortest contact between those is H–I at 2.43 Å.", "No other structure of this formula was found to lie lower.", "No moments survive from a start with parallel spins.", "The band gap is indirect, from Γ to a point near k = (0, 0.27, −0.5). The least direct gap lies at a point near k = (0, 0.29, −0.58). Here k is in the reciprocal axes of the conventional cell."]}, "run_times": {"relaxation_and_ground_state": ["The learned potential PET-MAD, first guess at the structure, which DFT may not use (12 atoms): 10 s on 4 vCPUs (AMD EPYC).", "Our DFT code, r²SCAN+rVV10 single point, 2 runs (12 atoms, 24 k-points, spin-polarised): 4 s each on 16 vCPUs (AMD EPYC).", "Our DFT code, r²SCAN+rVV10 single point (12 atoms, 16 k-points): 16 s on 4 vCPUs (Intel Xeon).", "Our DFT code, r²SCAN+rVV10 relaxation, 5 runs (12 atoms): from 3 s (16 k-points, 2 steps) to 14 s (24 k-points, 17 steps) on 16 vCPUs, summing to 43 s.", "Our DFT code, r²SCAN+rVV10 single point with band energies, 2 runs (12 atoms, 30 k-points): 6 s (bands at 68 k-points) and 9 s (bands at 24 k-points) on 16 vCPUs.", "Our DFT code, r²SCAN+rVV10+SOC single point with band energies, 2 runs (12 atoms, 16 k-points): 14 s (with a search for the band edges over many further k-points) and 18 s (bands at 14 k-points) on 16 vCPUs (Intel Xeon).", "Together these used 28 vCPU-minutes."]}}